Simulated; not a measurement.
{"material": "Al0.75Sc0.25N with La on 16.7% of the cation sites, as a (0001) film at +3% biaxial strain", "series": ["Wurtzites with 8 La on cation sites, in a cell of 48 formula units, as a film at +3% strain: the host changes", "Al0.75Sc0.25N with 8 X on cation sites, in a cell of 48 formula units, as a film at +3% strain: the element X changes", "Al0.75Sc0.25N with n La on cation sites, in a cell of 48 formula units, as a film at +3% strain: the number n changes", "Al0.75Sc0.25N with 8 La on cation sites, in a cell of 48 formula units, as a film: the strain changes"], "method": "Plane-wave PAW DFT in our DFT code, with static nuclei, in a neutral periodic cell of 48 formula units, Al28Sc12La8N48. Structures were searched with the learned potential PET-MAD, which also proposed the steps, and relaxed on r²SCAN+rVV10's forces at the k-point (¼, ¼, ¼). Values in r²SCAN, PBEsol and LDA are each relaxed again in that functional, on its own lattice, and HSE06's are single points on the r²SCAN+rVV10 structures. Energies, gaps and charges are taken on four k-points that include Γ, after a search for lower electronic states, which also tries spin in the main method, and in the others if the gap is narrow. A gap is between the last filled and the first empty level there, a defect's included. The smooth cutoff is centred at 570 eV, or 510 eV in HSE06. The film is a bulk cell with no surfaces, whose plane is held at this strain from the same composition's stress-free wurtzite phase (positive is tensile). Its height is free. The cations are in one fixed quasi-random arrangement. Coordinations are Hoppe's effective ones, with their weighted bond lengths. The dopants' and vacancies' sites aren't searched again in the reversed state, so it can differ in energy. Uniform reversal is a climbing elastic band on which the columns of atoms along c are held in step. The atoms are otherwise free. A barrier is its top over the starting state. That top wasn't tested for a second unstable direction, so a lower way may lie beside it. The polarisation is half the charge that a reversal moves along c, by Berry phases. Those phases, and the images' and the reversed state's energies, are at (¼, ¼, ¼). The steepest slope is the field along c at which the band's own path would run downhill throughout. Nothing is relaxed in a field, so it only estimates the intrinsic coercive field. Real films switch by nuclei and moving walls, at lower fields. The free path holds no atoms, and its barrier depends on the cell's size. It was searched with PET-MAD, on which its way between the saddles rests. The other methods have only the saddle that is highest in the main one.", "known_errors": ["The checks against measurements give mean differences, for r²SCAN+rVV10 unless another method is named. Our marks were set beforehand. A value's is in brackets, and changes between compositions or stresses have to be within 50% of their size, with 80% going the right way.", "The polarisation, against the remanent one of AlScN, AlBN, AlYN, AlGdN, GaScN and ZnMgO films: 7% off on 15 values (mark 10%); the changes are 37% off; 6 of 6 go the right way. This met our marks.", "The steepest slope of a uniform reversal's energy against its polarisation, in stress-free cells, against alloy films' coercive fields: 4.0 times as large on 9 values (mark 50%). This missed our marks. In clamped AlScN it's 6 times. Films switch by nuclei and moving walls.", "That slope's relative changes, against those of coercive fields: the changes are 39% off; 12 of 14 go the right way. This met our marks.", "Barriers have no measured values. Other dopants weren't checked, nor the effects of vacancies.", "VASP's r²SCAN+rVV10 differs by 1% on 6 barriers (of 228 meV per formula unit on average).", "In undoped crystals, on 24 barriers (of 409 meV per formula unit on average), the differences from the RPA are 3% for r²SCAN+rVV10, 4% for r²SCAN, 8% for PBEsol, 4% for LDA and 2% for HSE06.", "The free path is searched twice, the second time harder, and the lower sound one is kept. ", "Our DFT code warns that the Berry phases' mesh is coarse, but 2×2×4 k-points changed 7 polarisations by 0.2% at most.", "Another quasi-random arrangement of the dopants changed 12 uniform barriers by 4% on average, and 19 meV per formula unit at most."], "starting_state": {"r²SCAN+rVV10": {"a_A": 3.465, "c_A": 5.02, "c_over_a": 1.449, "mean_u": 0.4082, "least_and_most_buckling_of_a_column_A": [0.14, 0.65], "volume_per_cation_site_A3": 26.09, "by_element": {"Al": {"coordination": 3.9, "bond_A": 1.937, "bader_charge_e": 2.47}, "La": {"coordination": 4.3, "bond_A": 2.383, "bader_charge_e": 1.82}, "Sc": {"coordination": 4.0, "bond_A": 2.125, "bader_charge_e": 1.89}, "N": {"coordination": 3.4, "bond_A": 1.988, "bader_charge_e": -2.22}}, "mean_stress_in_the_plane_GPa": 5.3}, "gap_eV": {"r²SCAN+rVV10": 2.32, "HSE06": 3.08}}, "uniform_reversal": {"by the layered hexagonal structure": {"motion": "Each buckled layer flattens, and buckles the other way.", "barrier_meV_per_formula_unit": {"r²SCAN+rVV10": 184.5, "r²SCAN": 189.9, "PBEsol": 147.3, "LDA": 147.5, "HSE06": 184.9}, "polarisation_uC_per_cm2": {"r²SCAN+rVV10": 87.4, "r²SCAN": 87.7, "PBEsol": 84.3, "LDA": 84.8}, "steepest_slope_as_a_field_there_and_back_MV_per_cm": {"r²SCAN+rVV10": [19.7, 20.9], "r²SCAN": [20.2, 20.4], "PBEsol": [15.4, 17.6], "LDA": [15.9, 18.9]}, "reversed_state's_energy_meV_per_formula_unit": {"r²SCAN+rVV10": 0.1, "r²SCAN": -0.4, "PBEsol": 2.0, "LDA": 3.2}, "r²SCAN+rVV10": {"anions'_mean_travel_against_the_cations_A": 0.93, "effective_charge_of_an_anion_over_that_travel_e": -3.06, "images": {"charge_switched_uC_per_cm2": [0.0, 0.2, -0.4, 7.3, 28.3, 59.0, 88.4, 114.7, 140.0, 159.6, 169.8, 173.6, 174.8], "energy_meV_per_formula_unit": [0.0, 0.7, 0.1, 13.8, 73.9, 153.9, 184.0, 160.6, 104.1, 49.8, 17.2, 3.6, 0.1], "largest_force_left_eV_per_A": 0.08}}, "top": {"r²SCAN+rVV10": {"a_A": 3.465, "c_A": 4.699, "c_over_a": 1.356, "mean_u": 0.5018, "least_and_most_buckling_of_a_column_A": [-0.06, 0.08], "volume_per_cation_site_A3": 24.42, "by_element": {"Al": {"coordination": 3.7, "bond_A": 1.916, "bader_charge_e": 2.48}, "La": {"coordination": 4.4, "bond_A": 2.352, "bader_charge_e": 1.79}, "Sc": {"coordination": 4.3, "bond_A": 2.103, "bader_charge_e": 1.87}, "N": {"coordination": 3.3, "bond_A": 1.968, "bader_charge_e": -2.21}}, "mean_stress_in_the_plane_GPa": -6.7}, "gap_eV": {"r²SCAN+rVV10": 1.59, "HSE06": 2.21}}}}, "lowest_free_path_found": {"search": "PET-MAD relaxed 10 paths, towards 1 reversed state. The one that was kept, by its r²SCAN+rVV10 top, began as the route by the layered hexagonal structure, taken by single columns. It has 14 high summits in PET-MAD, of which r²SCAN+rVV10 refined 1.", "barrier_meV_per_formula_unit": {"r²SCAN+rVV10": 23.1, "r²SCAN": 19.9, "PBEsol": 24.4, "LDA": 25.5, "HSE06": 19.2}, "PET-MAD": {"deepest_well_on_the_way_under_both_polar_states_meV_per_formula_unit": 12}, "r²SCAN+rVV10": {"barrier_eV_per_cell": 1.11, "barrier_over_the_lowest_uniform_one": 0.13, "columns_at_the_top": {"under a fifth of the way": 5, "on their way": 1, "over four fifths of the way": 18}}, "top": {"r²SCAN+rVV10": {"a_A": 3.465, "c_A": 5.085, "c_over_a": 1.468, "mean_u": 0.5471, "least_and_most_buckling_of_a_column_A": [-0.7, 0.68], "volume_per_cation_site_A3": 26.43, "by_element": {"Al": {"coordination": 3.8, "bond_A": 1.926, "bader_charge_e": 2.47}, "La": {"coordination": 4.2, "bond_A": 2.398, "bader_charge_e": 1.84}, "Sc": {"coordination": 4.2, "bond_A": 2.14, "bader_charge_e": 1.89}, "N": {"coordination": 3.3, "bond_A": 1.982, "bader_charge_e": -2.22}}, "mean_stress_in_the_plane_GPa": 5.4}, "gap_eV": {"r²SCAN+rVV10": 2.51, "HSE06": 3.27}}}, "changes": {"from": "Al0.75Sc0.25N with La on 16.7% of the cation sites, as a (0001) film at 0% biaxial strain", "the barrier to uniform reversal by the layered hexagonal structure, in meV per formula unit": {"r²SCAN+rVV10": -122.6, "r²SCAN": -117.1, "PBEsol": -122.7, "LDA": -126.6, "HSE06": -121.8, "methods_agree_on_the_sign": "yes"}, "the barrier on the lowest free path found, in meV per formula unit": {"r²SCAN+rVV10": -4.2, "r²SCAN": -3.3, "PBEsol": -5.9, "LDA": -6.0, "HSE06": -3.5, "methods_agree_on_the_sign": "yes"}, "the polarisation that reverses by the layered hexagonal structure, in μC/cm²": {"r²SCAN+rVV10": -16.7, "r²SCAN": -16.3, "PBEsol": -18.1, "LDA": -18.9, "methods_agree_on_the_sign": "yes"}}, "r²SCAN+rVV10_structure_at_the_top_by_the_layered_hexagonal_structure": {"cell_A": [[10.394, 0.0, 0.0], [0.0, 12.002, 0.0], [0.0, 0.0, 9.397]], "fractional_positions": {"Al": "0.9974 0.9980 0.9936; 0.1629 0.2447 0.9909; 0.0002 0.1501 0.2135; 0.1930 0.4133 0.2109; 0.9964 0.9886 0.4635; 0.9960 0.1425 0.7429; 0.0234 0.4942 0.0019; 0.1607 0.9253 0.2181; 0.0354 0.5020 0.4568; 0.1543 0.7598 0.4835; 0.9972 0.6762 0.7452; 0.1554 0.9217 0.7386; 0.3383 0.1684 0.2174; 0.5094 0.4046 0.2365; 0.5116 0.2466 0.4675; 0.3521 0.5067 0.9967; 0.4816 0.7614 0.9969; 0.4908 0.9290 0.2081; 0.4688 0.7581 0.4505; 0.4877 0.9279 0.7486; 0.8536 0.2379 0.0057; 0.6686 0.1696 0.1994; 0.8435 0.2361 0.4449; 0.6755 0.1604 0.7585; 0.8182 0.7582 0.9706; 0.8230 0.9248 0.2030; 0.6440 0.4970 0.4534; 0.8400 0.9205 0.7591", "La": "0.1549 0.2483 0.4718; 0.2001 0.4214 0.7358; 0.9778 0.6778 0.2294; 0.6683 0.0148 0.4816; 0.8703 0.3916 0.7128; 0.6972 0.4965 0.9644; 0.8133 0.7382 0.4975; 0.6305 0.6693 0.7264", "Sc": "0.1525 0.7548 0.9716; 0.3182 0.0043 0.9823; 0.5005 0.2540 0.9806; 0.3275 0.9941 0.4738; 0.3342 0.1627 0.7341; 0.5167 0.4033 0.6971; 0.3171 0.6756 0.2200; 0.3579 0.5196 0.4529; 0.3169 0.6828 0.7250; 0.6635 0.9998 0.9801; 0.8629 0.4015 0.2413; 0.6359 0.6729 0.2226", "N": "0.9928 0.9909 0.2154; 0.1735 0.2461 0.2095; 0.9769 0.1380 0.4561; 0.1925 0.4385 0.4612; 0.9977 0.9922 0.7441; 0.1436 0.2270 0.7474; 0.0072 0.1553 0.0045; 0.1906 0.4179 0.9987; 0.0367 0.4913 0.2165; 0.1628 0.7734 0.2189; 0.0175 0.6564 0.4979; 0.1497 0.9146 0.4731; 0.0279 0.5264 0.7458; 0.1433 0.7680 0.7414; 0.9746 0.6593 0.9763; 0.1507 0.9236 0.9856; 0.3252 0.0088 0.2235; 0.5025 0.2449 0.2139; 0.3639 0.1636 0.4785; 0.5032 0.3999 0.4589; 0.3213 0.9933 0.7333; 0.5187 0.2335 0.7363; 0.3247 0.1747 0.9757; 0.4998 0.4218 0.9795; 0.3566 0.4949 0.2220; 0.4757 0.7740 0.2125; 0.3115 0.6901 0.4700; 0.4881 0.9051 0.4720; 0.3887 0.5264 0.7276; 0.4666 0.7806 0.7382; 0.3303 0.6655 0.9829; 0.4882 0.9181 0.9874; 0.6594 0.0087 0.2131; 0.8390 0.2283 0.2184; 0.6768 0.2046 0.4707; 0.9127 0.3838 0.4531; 0.6611 0.9965 0.7509; 0.8397 0.2047 0.7361; 0.6848 0.1760 0.9881; 0.8856 0.3914 0.9903; 0.6780 0.4830 0.2535; 0.7875 0.7759 0.2171; 0.5937 0.6479 0.4467; 0.8512 0.9119 0.4822; 0.6820 0.4858 0.6678; 0.8415 0.7637 0.7589; 0.6469 0.6906 0.9853; 0.8399 0.9179 0.9832"}}, "run_times": ["one route's r²SCAN+rVV10 relaxations and elastic bands in our DFT code, with starts and steps from PET-MAD (96 atoms): 6,581 s on 8 vCPUs (Intel Xeon).", "a search for paths with PET-MAD, and its r²SCAN+rVV10 saddles in our DFT code, 2 runs (96 atoms): 3,353 to 4,361 s each on 16 vCPUs (AMD EPYC, Intel Xeon).", "r²SCAN+rVV10 single points in our DFT code, with a search for lower electronic states and Bader charges (96 atoms): 769 s on 8 vCPUs (Intel Xeon).", "the phases, bands and saddle relaxed again in r²SCAN, in our DFT code, with steps from PET-MAD (96 atoms): 2,095 s on 8 vCPUs (Intel Xeon).", "r²SCAN single points in our DFT code, with a search for lower electronic states (96 atoms): 863 s on 8 vCPUs (Intel Xeon).", "the phases, bands and saddle relaxed again in PBEsol, in our DFT code, with steps from PET-MAD (96 atoms): 1,457 s on 8 vCPUs (Intel Xeon).", "PBEsol single points in our DFT code, with a search for lower electronic states (96 atoms): 172 s on 8 vCPUs (Intel Xeon).", "the phases, bands and saddle relaxed again in LDA, in our DFT code, with steps from PET-MAD (96 atoms): 1,686 s on 8 vCPUs (Intel Xeon).", "LDA single points in our DFT code, with a search for lower electronic states (96 atoms): 90 s on 8 vCPUs (Intel Xeon).", "HSE06 single points in our DFT code, with a search for lower electronic states (96 atoms): 32 s on one H100.", "r²SCAN+rVV10 single points in our DFT code, with a search for lower electronic states and Berry phases (96 atoms): 711 s on 8 vCPUs (AMD EPYC).", "r²SCAN single points in our DFT code, with a search for lower electronic states and Berry phases (96 atoms): 1,576 s on 8 vCPUs (Intel Xeon).", "PBEsol single points in our DFT code, with a search for lower electronic states and Berry phases (96 atoms): 672 s on 8 vCPUs (Intel Xeon).", "LDA single points in our DFT code, with a search for lower electronic states and Berry phases (96 atoms): 261 s on 8 vCPUs (Intel Xeon)."]}